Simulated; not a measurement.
{"series": "Loss of X from Sn(NH2)2X2 as a radical, in the gas", "what_changes": "the ligand X", "about": "These values are gathered from the members' own records, and the series may have further members that aren't given here. A pair of members is compared in the methods that have both. The methods disagree on it if two put it in opposite orders, each by more than any stated margin, and it's otherwise too close to tell if one is within that margin. Signs are counted likewise. A percentage is null where the mean size is within the margin. Agreement between methods doesn't show that they're right.", "quantities": [{"quantity": "the reaction's enthalpy at 298 K, in kJ/mol", "methods_and_checks": ["Single points, in Gaussian bases, on PBE0-D3(BJ) structures, with shared vibrational and spin–orbit terms. CCSD(T) is in a triple-zeta basis, with MP2's correction to quadruple zeta. A member may never have been made. The check that follows covers only the members that are marked as within it. On 36 measured main-group bond enthalpies (nearly all to H, halogens or alkyls, and none of them to Ga or In), ωB97M-V is off by a mean of 10 kJ/mol (3.1%), and passes the marks that were set beforehand."], "members": [{"member": "SnMe2(NH2)2 (X = Me)", "note": "It's within the check.", "ωB97M-V": 280.0, "PBE0-D3(BJ)": 267.1, "r²SCAN-D4": 243.7, "ωB97M(2)": 285.2, "CCSD(T)": 281.0}, {"member": "SnCl2(NH2)2 (X = Cl)", "note": "It's within the check.", "ωB97M-V": 372.0, "PBE0-D3(BJ)": 362.5, "r²SCAN-D4": 356.6, "ωB97M(2)": 374.0, "CCSD(T)": 367.7}, {"member": "Sn(NH2)2(NMe2)2 (X = NMe2, dimethylamido)", "ωB97M-V": 242.1, "PBE0-D3(BJ)": 219.8, "r²SCAN-D4": 194.7, "ωB97M(2)": 251.2, "CCSD(T)": 251.1}], "agreement": {"margin": 4.0, "all methods": {"on_each_member's_sign": {"agree": 3, "disagree": 0}, "on_each_pair's_order": {"agree": 3, "disagree": 0}}, "PBE0-D3(BJ) against ωB97M-V": {"on_each_member's_sign": {"agree": 3, "disagree": 0}, "on_each_pair's_order": {"agree": 3, "disagree": 0}, "mean_difference": -14.9, "mean_absolute_difference_as_percent_of_the_mean_size": 5.0, "mean_absolute_difference_in_changes_between_members_as_percent_of_their_mean_size": 9.9}, "r²SCAN-D4 against ωB97M-V": {"on_each_member's_sign": {"agree": 3, "disagree": 0}, "on_each_pair's_order": {"agree": 3, "disagree": 0}, "mean_difference": -33.0, "mean_absolute_difference_as_percent_of_the_mean_size": 11.1, "mean_absolute_difference_in_changes_between_members_as_percent_of_their_mean_size": 24.6}, "ωB97M(2) against ωB97M-V": {"on_each_member's_sign": {"agree": 3, "disagree": 0}, "on_each_pair's_order": {"agree": 3, "disagree": 0}, "mean_difference": 5.43, "mean_absolute_difference_as_percent_of_the_mean_size": 1.8, "mean_absolute_difference_in_changes_between_members_as_percent_of_their_mean_size": 5.5}, "CCSD(T) against ωB97M-V": {"on_each_member's_sign": {"agree": 3, "disagree": 0}, "on_each_pair's_order": {"agree": 3, "disagree": 0}, "mean_difference": 1.9, "mean_absolute_difference_as_percent_of_the_mean_size": 1.6, "mean_absolute_difference_in_changes_between_members_as_percent_of_their_mean_size": 10.2}}}, {"quantity": "the length of the bond that breaks, in Å", "methods_and_checks": ["Relaxed in PBE0-D3(BJ), in the DFT code. On 33 measured gas-phase bond lengths, PBE0-D3(BJ) is off by a mean of 0.009 Å (0.5%), and passes the marks that were set beforehand."], "members": [{"member": "SnMe2(NH2)2 (X = Me)", "PBE0-D3(BJ)": 2.132}, {"member": "SnCl2(NH2)2 (X = Cl)", "PBE0-D3(BJ)": 2.324}, {"member": "Sn(NH2)2(NMe2)2 (X = NMe2, dimethylamido)", "PBE0-D3(BJ)": 2.018}]}]}